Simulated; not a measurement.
{"formula": "LaCuSb2", "space_group": "P4/nmm", "property": "vacancy", "of": {"defect": "Cu vacancy", "charge": 0}, "method": {"name": "r²SCAN+rVV10 supercell, relaxed in a fixed cell", "program": "dft", "known_error": "In 25 pure metals the vacancy's energy was 0.3 eV from the measured one on average and up to 1.1 eV off; no alloy or metallic compound was checked, and of magnetic compounds only two oxides, whose O vacancies were 0.3 and 0.9 eV too high."}, "notes": ["It is in a supercell of 48 atoms that repeats every 9.8 Å.", "In the compound the chemical potential of Cu is at most its element's, and wherever it is lower, the vacancy costs less by as much.", "The values leave out spin–orbit coupling."], "values": {"formation_energy_with_its_atom_put_in_its_element_eV": 0.34, "the_same_with_no_atom_moved_eV": 0.46, "element_as": "fcc Cu (space group Fm-3m)", "change_of_net_moment_muB": 0.0}, "structure": {"origin_choice": 2, "cell": {"a": 4.361, "c": 10.405}, "sites": [["La", "2c", 0.25, 0.25, 0.2496], ["Cu", "2a", 0.75, 0.25, 0], ["Sb", "2b", 0.75, 0.25, 0.5], ["Sb", "2c", 0.25, 0.25, 0.8554]], "relaxed_in": "r²SCAN+rVV10", "starting_structure": "a calculated one from the Materials Project"}, "ground_state": {"method": "r²SCAN+rVV10", "program": "dft", "energy_above_hull_meV_per_atom": 0, "magnetic_order": "none"}, "notes_on_the_results": {"notes": ["Relaxing moves the nearest atoms: 4 Sb by 0.06 Å inwards; 4 Cu by 0.05 Å outwards.", "A learned potential (PET-OMat) gave DFT its first guess, and found no other low minimum by pushing the atoms around this vacancy."]}, "run_times": {"this_property": ["The learned potential PET-OMat, relaxations of a supercell with a vacancy (47 atoms, 1 defect position): 23 s on 16 vCPUs (Intel Xeon).", "r²SCAN+rVV10 relaxation in a fixed cell, 2 runs (12 k-points): 54 s (48 atoms, 4 steps) and 67 s (47 atoms, 5 steps) on 16 vCPUs (AMD EPYC).", "r²SCAN+rVV10 single point, 4 runs (47 atoms): from 38 s (12 k-points) to 5.9 min (120 k-points) on 16 vCPUs (AMD EPYC), summing to 8.8 min.", "r²SCAN+rVV10 single point, 2 runs (8 atoms): 12 s (72 k-points) and 83 s (720 k-points) on 4 vCPUs (AMD EPYC).", "Together these used 3.1 vCPU-hours.", "Its runs, timed or not, include those on the perfect crystal, but not any shared ones behind its element's energy."]}}